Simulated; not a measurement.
{"formula": "Ga2Te5", "space_group": "Cmc2_1", "property": "Seebeck coefficient against doping and temperature", "of": {"carriers": "holes"}, "method": {"name": "Boltzmann equation at a constant relaxation time, on HSE06's bands with spin–orbit coupling, as our own script fitted them to its levels and r²SCAN's", "program": "The DFT code and BoltzTraP2 26.3.1", "known_error": "In our tests on 16 doped crystals with gaps under 1 eV in r²SCAN, it missed 66 measured coefficients by 20 μV/K in the median, and nine in ten by under 70."}, "notes": ["BoltzTraP2 interpolated the bands from 624 k-points that symmetry leaves distinct, and misses further points near the edges by about 3 meV.", "Each mass is that of one parabolic band with as many holes and the same conductivity or Seebeck coefficient. Those are of the holes alone, and count the undoped crystal's own among them.", "The values without an axis are for grains of all orientations side by side.", "While one sign of carrier conducts, the coefficient depends on how the relaxation time changes with energy, and not on its length. The second set of values has scattering in proportion to the density of states, which in doped crystals missed measurements by more, nearly always falling short, and sometimes had the wrong sign.", "The highest power factor is sought among the dopings of 10¹⁷ to 10²¹ per cm³ that give the coefficient the carriers' own sign, and leave the Fermi level within 0.5 eV of the gap.", "Doping only moves the Fermi level in the static crystal's bands, which is crude at 10²¹ per cm³. Phonon drag and polarons are left out, and whether the crystal can be so doped or so heated isn't calculated.", "The remaining notes are on the crystal's structure and ground state.", "Without spin–orbit coupling, a narrow gap in r²SCAN+rVV10 of a compound of Sb, Te, Hg or Tl can be too wide as well as too narrow."], "caution": "Some of these results are doubtful; see the notes after them.", "structure": {"cell": {"a": 4.163, "b": 16.073, "c": 13.551}, "sites": [["Ga", "4a", 0, 0.0042, 0], ["Ga", "4a", 0, 0.3868, 0.343], ["Te", "4a", 0, 0.014, 0.802], ["Te", "4a", 0, 0.1442, 0.5707], ["Te", "4a", 0, 0.239, 0.2692], ["Te", "4a", 0, 0.3083, 0.9193], ["Te", "4a", 0, 0.3969, 0.5416]], "relaxed_in": "r²SCAN+rVV10", "starting_structure": "a guess, made by putting other elements into another crystal's structure, and relaxing or resizing it with learned potentials"}, "values": {"net_doping_per_cm3": [1e+18, 1e+19, 1e+20, 1e+21], "seebeck_coefficient_microvolt_per_K": {"300 K": [526, 348, 197, 46], "600 K": [658, 460, 268, 88], "900 K": [623, 503, 307, 117]}, "seebeck_coefficient_with_scattering_by_density_of_states_microvolt_per_K": {"300 K": [311, 131, 57, 36], "600 K": [501, 307, 147, 71], "900 K": [516, 404, 222, 95]}, "seebeck_coefficient_by_axis_microvolt_per_K": {"a": {"300 K": [532, 356, 200, 44], "600 K": [659, 461, 268, 86], "900 K": [594, 502, 306, 117]}, "b": {"300 K": [470, 292, 149, 33], "600 K": [613, 416, 229, 71], "900 K": [637, 474, 280, 108]}, "c": {"300 K": [551, 370, 215, 51], "600 K": [673, 475, 280, 94], "900 K": [672, 512, 315, 120]}}, "conductivity_over_relaxation_time_1e18_per_ohm_m_s": {"300 K": [0.054, 0.51, 4.9, 32], "600 K": [0.04, 0.4, 3.8, 28], "900 K": [0.035, 0.32, 3.2, 25]}, "conductivity_over_relaxation_time_by_axis_1e18_per_ohm_m_s": {"a": {"300 K": [0.09, 0.86, 8.5, 56], "600 K": [0.069, 0.69, 6.6, 49], "900 K": [0.062, 0.56, 5.5, 44]}, "b": {"300 K": [0.029, 0.27, 2.0, 7.6], "600 K": [0.014, 0.14, 1.3, 6.9], "900 K": [0.01, 0.097, 0.92, 6.2]}, "c": {"300 K": [0.042, 0.41, 4.1, 33], "600 K": [0.036, 0.36, 3.6, 29], "900 K": [0.033, 0.31, 3.1, 26]}}, "undoped_seebeck_coefficient_microvolt_per_K": {"600 K": -177, "900 K": -140}, "undoped_seebeck_coefficient_with_scattering_by_density_of_states_microvolt_per_K": {"600 K": -51, "900 K": -226}, "undoped_seebeck_coefficient_by_axis_microvolt_per_K": {"a": {"600 K": -354, "900 K": -268}, "b": {"600 K": 402, "900 K": 185}, "c": {"600 K": 199, "900 K": 183}}, "undoped_conductivity_over_relaxation_time_1e18_per_ohm_m_s": {"600 K": 0.00023, "900 K": 0.015}, "undoped_conductivity_over_relaxation_time_by_axis_1e18_per_ohm_m_s": {"a": {"600 K": 0.00048, "900 K": 0.033}, "b": {"600 K": 5e-05, "900 K": 0.003}, "c": {"600 K": 0.00015, "900 K": 0.0099}}, "undoped_carriers_of_each_sign_per_cm3": {"600 K": 2300000000000000.0, "900 K": 1.8e+17}, "fermi_level_below_the_valence_band_top_eV": {"300 K": [-0.06, 0.0, 0.07, 0.2], "600 K": [-0.23, -0.11, 0.01, 0.18], "900 K": [-0.42, -0.24, -0.06, 0.17]}, "conductivity_mass_in_electron_masses": {"300 K": [0.53, 0.55, 0.58, 0.88], "600 K": [0.71, 0.71, 0.74, 0.99], "900 K": [0.87, 0.87, 0.89, 1.1]}, "seebeck_mass_in_electron_masses": {"300 K": [1.3, 1.5, 2.0, 1.5], "600 K": [1.8, 1.8, 1.8, 1.5], "900 K": [1.7, 1.7, 1.7, 1.5]}, "highest_power_factor_over_relaxation_time_1e10_W_per_m_K2_s": {"300 K": 21, "600 K": 34, "900 K": 43}, "doping_at_that_power_factor_per_cm3": {"300 K": 2e+20, "600 K": 3e+20, "900 K": 4e+20}, "seebeck_coefficient_at_that_power_factor_microvolt_per_K": {"300 K": 152, "600 K": 178, "900 K": 185}, "gap_of_these_bands_eV": 1.12}, "ground_state": {"method": "r²SCAN+rVV10", "program": "dft", "energy_above_hull_meV_per_atom": 8, "magnetic_order": "none"}, "notes_on_the_results": {"notes": ["The bands are r²SCAN's, corrected by a fit to HSE06's own levels at 48 k-points. Near the edges the fit misses a point that is left out of it by about 16 meV, on average.", "The bands have a gap of 1.12 eV, against a gap of 0.86 eV in r²SCAN with spin–orbit coupling.", "Within 0.3 eV of their top, the valence bands have maxima at a point near k = (0.03, 0.99, 0) (2 valleys, in one spin–orbit branch), at a point near k = (0.2, 0.01, 0.11) (2 valleys, 0.08 eV lower), at a point near k = (0.1, 0, 0.5) (2 valleys, in one spin–orbit branch, 0.10 eV lower) and at a point near k = (0.15, 0.4, 0.5) (2 valleys, 0.23 eV lower). Here k is in the reciprocal axes of the conventional cell. Near the valence band's top the fit misses one of HSE06's own levels by 35 meV, so a valley there may be only the fit's, and the holes' masses and coefficients may be well off. Valleys with a barrier of under 15 meV between them count as one. Where the coupling parts the spins, a valley that is named for a point may lie beside it.", "The undoped crystal's own electrons and holes change the coefficient by 10 μV/K or more up to 10¹⁸ per cm³ at 900 K, and the second set's often at heavier doping and lower temperature too. Those values hang on the gap, and on giving electrons and holes the same relaxation time.", "The undoped values hang on the gap, and the coefficient above all on the assumption that electrons and holes have the same relaxation time. At 600 K they hold only for a perfect crystal, since a real one's defects can outnumber so few carriers. At 600 K the coefficient can be tens of μV/K off, since the sums count no state over 18 kT from the Fermi level. At 300 K the gap is too wide for the sums to give them.", "The remaining notes are on the crystal's structure and ground state.", "The crystal lies 8 meV per atom above another structure of this formula, one from the Materials Project in space group I4/m."]}, "run_times": {"this_property": ["r²SCAN single point, 2 runs (14 atoms): 18 s (24 k-points) and 36 s (96 k-points) on 4 vCPUs (AMD EPYC).", "r²SCAN single point with band energies, 2 runs (14 atoms, 24 k-points): 16 s (bands at 34 k-points) and 19 s (bands at 52 k-points) on 16 vCPUs (AMD EPYC).", "r²SCAN+SOC single point with band energies, 13 runs (14 atoms, 24 k-points): from 19 s (bands at 6 k-points) to 3.7 min (bands at 64 k-points) on 16 vCPUs, summing to 20 min.", "Gaussian-process model of a hybrid's correction to the bands, 4 runs: 5 to 8 s each on 4 vCPUs (AMD EPYC), summing to 24 s.", "HSE06+SOC single point with band energies, 6 runs (14 atoms, 10 k-points, light settings): from 3.7 min to 5.1 min (both of those: bands at 6 k-points) on 32 vCPUs (Intel Xeon), summing to 27 min.", "BoltzTraP2, band interpolation and Boltzmann transport (14 atoms, 26 bands, 624 irreducible k-points): 16 s on 4 vCPUs (AMD EPYC).", "BoltzTraP2, band interpolation and search for valleys (14 atoms, 26 bands, 624 irreducible k-points): 12 s on 4 vCPUs (AMD EPYC).", "Together these used 20 vCPU-hours."]}}